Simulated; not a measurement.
{"material": "amorphous Tb₀.₈Si₀.₂O₀.₉₇N₀.₄₂ on monolayer MoS₂", "family": "amorphous insulators on monolayer channels", "design": {"channel": "MoS2", "host": "Tb", "guest": "Si", "share": 0.2, "nitrogen": 0.3}, "what": "one periodic stack of amorphous Tb₀.₈Si₀.₂O₀.₉₇N₀.₄₂ and monolayer MoS₂, with two interfaces", "formula": "Mo12Tb40H8N22O51S24Si10", "method": "A stack is periodic, with one perfect trigonal prismatic sheet of 12 formula units between the two faces of a film of the insulator. The film was melted and quenched alone by the learned potential PET-MAD, with every mass set to 25 u, and four hydrogens on each face, which extra anions balance (two H₂O in an oxide). Restraints kept it within 21 Å, the anions apart, and each hydrogen on an anion near its face. That potential, with D3's dispersion, laid the sheet on the film and set the stack's height. Then r²SCAN+rVV10 relaxed its atoms for up to about eight steps at Γ, and r²SCAN at one other k-point lined up the sheet and the film's middle by the potentials at their atoms. The insulator's edges are medians over 6 cells of the glass alone, which PET-MAD quenched and r²SCAN relaxed. They are from PBE0 with 1/ε∞ of exact exchange, in one snapshot of PET-MAD's zero-point and 300 K vibrations. The sheet is cut from the 2H crystal, as r²SCAN+rVV10 relaxes that. Its edges are the free sheet's in HSE06, each moved as spin–orbit coupling moves r²SCAN's. The code is our DFT code, but for the crystal, the spin–orbit shifts and the glass's ε∞, which are VASP's.", "check_against_measurements": {"summary": "This method failed its check, against 20 barriers for holes by photoemission on MoS₂ and WS₂ of one or more layers. A change of insulator was 1.31 eV off (root mean square), where 0.5 was allowed and predicting no change gives 1.28. The values were 1.0 eV off, and the worst, one each of TiO₂ and ZnO, 2.5 eV. Three changes of channel on silica were 0.95 eV off, against 0.57. Six conduction edges by internal photoemission were from 0.4 eV too low to 1.4 eV too high. These figures are from before hydrogen was tethered to the anions in the melt. The channel's gap, which the barrier for electrons subtracts, is unchecked, as are the density, the permittivity and the bonds.", "properties": {}}, "known_limit": "Where our DFT code holds a lanthanide's 4f shell in the core, it uses pslibrary's PAW files with an added f projector. That projector was set by agreement with VASP, so a repeat in VASP isn't wholly independent.", "caveats": ["The barriers rest on the dipoles of the film's faces, which the potential and the assumed amount of hydrogen set, and the standard errors leave that out. The potential feels no long-range field, and nothing keeps a film unpolarised. So a stack's barriers are for the film's middle, between faces whose own can differ by 2 eV. An insulator that is grown on a sheet may meet it quite differently, and its screening of the sheet's gap isn't included.", "A stack has a gap if r²SCAN gives it over 0.3 eV at its one k-point. The others are averaged in, and the mean is unsound if they are the majority.", "The learned potential treated Tb as Y. DFT has Tb with its 4f shell in the core, so the edges leave out any 4f levels.", "By our own rule, a cell is partly crystallised if its cations' strongest Bragg peak is over half a perfect crystal's. Glassy ones have 0.15 to 0.4 of it, and some lie between.", "The hybrid's gaps of these glasses can miss those of real films by about 2 eV either way. Silica's is 9.9 eV against a measured 8.9 (Afanas'ev and Stesmans, 2000).", "The quick quench leaves defects in some films, such as molecules of water, or silicon with under four anions."], "this_stack": {"electron_barrier_ev": 2.814, "hole_barrier_ev": -0.73, "r2scan_gap_at_one_k_point_ev": 0.558}, "mean_of_all_stacks": {"electron_barrier_ev": null, "hole_barrier_ev": null, "percent_with_a_gap": 25.0}, "partly_crystallised": false, "strongest_bragg_peak_of_the_cations": 0.262, "closest_pair_across_without_hydrogen": {"atoms": "S–O", "angstrom": 2.68}, "hydrogens_on_no_anion": 0, "oxygens_with_two_or_more_hydrogens": 0, "silicons_with_under_four_anions": 0, "quench_ps": 14.7, "structure_from_learned_potential": {"lattice_angstrom": [[11.0, 0.0, 0.0], [-5.5, 9.526, 0.0], [0.0, 0.0, 24.95]], "sites_fractional": [["Mo", 0.137, 0.6441, 0.0609], ["S", 0.8032, 0.3091, 0.9998], ["S", 0.8058, 0.3132, 0.1247], ["Mo", 0.3044, 0.9768, 0.0618], ["S", 0.9688, 0.6421, 0.9987], ["S", 0.9702, 0.644, 0.1229], ["Mo", 0.1392, 0.1438, 0.063], ["S", 0.8031, 0.8122, 0.0002], ["S", 0.8064, 0.8102, 0.125], ["Mo", 0.3036, 0.4761, 0.0622], ["S", 0.9727, 0.1431, 0.0015], ["S", 0.9735, 0.1465, 0.1258], ["Mo", 0.471, 0.8103, 0.0642], ["S", 0.1373, 0.4762, 0.9988], ["S", 0.1372, 0.4794, 0.1232], ["Mo", 0.4712, 0.3114, 0.0628], ["S", 0.1378, 0.9776, 0.9992], ["S", 0.1357, 0.9719, 0.1225], ["Mo", 0.6385, 0.643, 0.0631], ["S", 0.3047, 0.3099, 0.0003], ["S", 0.3047, 0.3115, 0.125], ["Mo", 0.8051, 0.9775, 0.0641], ["S", 0.4711, 0.6438, 0.0019], ["S", 0.4702, 0.6415, 0.1255], ["Mo", 0.6382, 0.1446, 0.0637], ["S", 0.3072, 0.8124, 0.0005], ["S", 0.302, 0.8102, 0.1246], ["Mo", 0.8032, 0.4765, 0.0618], ["S", 0.4731, 0.1454, 0.0006], ["S", 0.4692, 0.1437, 0.1252], ["Mo", 0.9694, 0.8087, 0.0605], ["S", 0.6369, 0.4767, 0.9998], ["S", 0.6386, 0.4762, 0.1251], ["Mo", 0.9715, 0.3113, 0.0622], ["S", 0.637, 0.977, 0.0029], ["S", 0.6383, 0.9785, 0.1267], ["O", 0.4066, 0.6961, 0.7104], ["O", 0.8434, 0.7153, 0.6118], ["Tb", 0.7512, 0.3405, 0.7626], ["O", 0.5791, 0.8581, 0.2948], ["N", 0.2117, 0.2211, 0.3415], ["O", 0.7839, 0.8105, 0.3813], ["N", 0.0856, 0.8134, 0.7637], ["Si", 0.3791, 0.5815, 0.7579], ["Si", 0.9371, 0.6494, 0.775], ["O", 0.5064, 0.9085, 0.8257], ["Tb", 0.5028, 0.3867, 0.5227], ["O", 0.1038, 0.9864, 0.4296], ["O", 0.1061, 0.2261, 0.5542], ["N", 0.2997, 0.7546, 0.5551], ["Tb", 0.3843, 0.4805, 0.6418], ["O", 0.1009, 0.7234, 0.8806], ["Tb", 0.765, 0.8666, 0.6296], ["Tb", 0.6421, 0.5744, 0.7766], ["O", 0.5207, 0.3943, 0.6177], ["N", 0.1133, 0.1227, 0.7478], ["O", 0.8639, 0.3419, 0.4392], ["Tb", 0.1111, 0.6233, 0.5113], ["O", 0.6696, 0.0671, 0.3706], ["O", 0.5242, 0.3527, 0.4351], ["Tb", 0.4249, 0.834, 0.6337], ["O", 0.0734, 0.8267, 0.527], ["O", 0.9839, 0.554, 0.6219], ["O", 0.7546, 0.8155, 0.7238], ["Tb", 0.0864, 0.799, 0.3983], ["Si", 0.8996, 0.4874, 0.4035], ["Tb", 0.7942, 0.3037, 0.5253], ["Tb", 0.0785, 0.1819, 0.2469], ["O", 0.1036, 0.6656, 0.2434], ["Tb", 0.6163, 0.8965, 0.7508], ["Si", 0.2262, 0.6061, 0.4054], ["Tb", 0.7319, 0.8995, 0.4533], ["N", 0.5791, 0.3606, 0.8083], ["O", 0.9934, 0.2839, 0.8453], ["O", 0.6421, 0.2531, 0.6771], ["Tb", 0.0731, 0.0443, 0.5102], ["Tb", 0.0986, 0.5211, 0.8584], ["Tb", 0.7092, 0.7691, 0.2956], ["Tb", 0.6248, 0.2211, 0.4062], ["O", 0.3439, 0.6289, 0.3612], ["O", 0.7888, 0.2097, 0.6018], ["O", 0.7263, 0.2098, 0.8383], ["Tb", 0.0127, 0.2815, 0.6186], ["Tb", 0.6854, 0.4421, 0.2751], ["N", 0.6466, 0.9904, 0.6696], ["Tb", 0.4144, 0.1631, 0.6497], ["N", 0.3517, 0.0997, 0.8574], ["O", 0.6028, 0.157, 0.4906], ["Tb", 0.0438, 0.277, 0.7578], ["O", 0.8415, 0.9041, 0.5324], ["N", 0.9763, 0.5211, 0.789], ["O", 0.8792, 0.9912, 0.2743], ["Tb", 0.3062, 0.1896, 0.4196], ["Tb", 0.3508, 0.2065, 0.784], ["O", 0.5229, 0.8641, 0.4615], ["O", 0.0416, 0.3989, 0.5366], ["O", 0.2174, 0.5004, 0.7805], ["O", 0.5815, 0.5552, 0.3277], ["O", 0.3237, 0.1413, 0.5095], ["Tb", 0.6763, 0.5685, 0.4053], ["Tb", 0.312, 0.0938, 0.2951], ["O", 0.4012, 0.0687, 0.3816], ["Si", 0.1786, 0.3727, 0.5134], ["O", 0.2558, 0.2416, 0.6548], ["Tb", 0.9327, 0.9149, 0.7775], ["N", 0.187, 0.4199, 0.2491], ["Si", 0.4817, 0.7618, 0.8539], ["O", 0.9625, 0.2383, 0.3211], ["Tb", 0.3968, 0.979, 0.5128], ["Tb", 0.0239, 0.8189, 0.2405], ["O", 0.7318, 0.4547, 0.5454], ["Tb", 0.7365, 0.0976, 0.2888], ["O", 0.1712, 0.4371, 0.6704], ["Si", 0.1199, 0.1012, 0.6795], ["O", 0.2564, 0.7652, 0.4246], ["N", 0.9086, 0.6145, 0.4456], ["Tb", 0.0324, 0.297, 0.4052], ["O", 0.6124, 0.808, 0.8971], ["N", 0.7649, 0.436, 0.3598], ["Tb", 0.3568, 0.4403, 0.3086], ["Tb", 0.289, 0.8921, 0.8303], ["O", 0.8085, 0.0699, 0.9046], ["Tb", 0.0101, 0.4509, 0.2848], ["O", 0.2192, 0.7802, 0.6786], ["Tb", 0.5616, 0.2398, 0.8803], ["N", 0.1515, 0.9702, 0.6635], ["O", 0.1874, 0.2787, 0.4625], ["N", 0.2202, 0.5229, 0.4638], ["N", 0.8135, 0.5611, 0.7241], ["Si", 0.7316, 0.1678, 0.6647], ["Si", 0.2071, 0.905, 0.7149], ["Tb", 0.4439, 0.6776, 0.5159], ["O", 0.5344, 0.7146, 0.6051], ["O", 0.7935, 0.3146, 0.2576], ["O", 0.9234, 0.0877, 0.4346], ["Tb", 0.078, 0.5545, 0.7012], ["N", 0.361, 0.0345, 0.7385], ["O", 0.4351, 0.0261, 0.5974], ["O", 0.8277, 0.0478, 0.7981], ["O", 0.9723, 0.0708, 0.6502], ["Tb", 0.0797, 0.7854, 0.6106], ["N", 0.3189, 0.6845, 0.8795], ["O", 0.4655, 0.0141, 0.2811], ["O", 0.8525, 0.7018, 0.8171], ["N", 0.6172, 0.6272, 0.4858], ["Tb", 0.755, 0.4919, 0.6379], ["Tb", 0.8253, 0.6877, 0.5216], ["Si", 0.8334, 0.1499, 0.8482], ["O", 0.331, 0.4533, 0.5481], ["O", 0.1657, 0.0534, 0.229], ["O", 0.4239, 0.47, 0.7324], ["N", 0.4499, 0.3204, 0.2607], ["Tb", 0.991, 0.0141, 0.3574], ["N", 0.0612, 0.5304, 0.3745], ["N", 0.88, 0.2694, 0.7038], ["N", 0.5061, 0.6721, 0.804], ["Tb", 0.4618, 0.8832, 0.3616], ["N", 0.0854, 0.8884, 0.3215], ["O", 0.8039, 0.6628, 0.2493], ["H", 0.4294, 0.2965, 0.2209], ["H", 0.1744, 0.6749, 0.2184], ["H", 0.235, 0.4789, 0.216], ["H", 0.4563, 0.9531, 0.2518], ["H", 0.0147, 0.7263, 0.8802], ["H", 0.7351, 0.9702, 0.9051], ["H", 0.594, 0.742, 0.9257], ["H", 0.3127, 0.7186, 0.9168]]}, "structure_after_r2scan": {"lattice_angstrom": [[11.0, 0.0, 0.0], [-5.5, 9.526, 0.0], [0.0, 0.0, 24.95]], "sites_fractional": [["Mo", 0.0974, 0.6513, 0.0617], ["S", 0.7645, 0.3167, 0.9995], ["S", 0.7633, 0.3179, 0.1255], ["Mo", 0.2646, 0.9835, 0.0615], ["S", 0.9299, 0.6499, 0.999], ["S", 0.931, 0.65, 0.1247], ["Mo", 0.0993, 0.15, 0.0648], ["S", 0.7645, 0.8186, 0.0024], ["S", 0.766, 0.8174, 0.1265], ["Mo", 0.2637, 0.4835, 0.0642], ["S", 0.934, 0.1524, 0.004], ["S", 0.9335, 0.1532, 0.1283], ["Mo", 0.4318, 0.8173, 0.0638], ["S", 0.0977, 0.4828, 0.0], ["S", 0.0968, 0.4872, 0.1256], ["Mo", 0.4306, 0.3174, 0.0634], ["S", 0.0975, 0.9852, 0.9995], ["S", 0.0981, 0.9788, 0.1243], ["Mo", 0.5975, 0.6502, 0.0644], ["S", 0.2629, 0.3168, 0.0014], ["S", 0.2652, 0.3175, 0.1273], ["Mo", 0.7655, 0.9853, 0.0649], ["S", 0.4304, 0.6489, 0.0021], ["S", 0.4308, 0.6506, 0.1273], ["Mo", 0.5983, 0.1509, 0.063], ["S", 0.2669, 0.8177, 0.9997], ["S", 0.2633, 0.8172, 0.1249], ["Mo", 0.764, 0.4836, 0.0624], ["S", 0.433, 0.1531, 0.9998], ["S", 0.4298, 0.1491, 0.1253], ["Mo", 0.9312, 0.8163, 0.0621], ["S", 0.5967, 0.4844, 0.0005], ["S", 0.5983, 0.4826, 0.1262], ["Mo", 0.9313, 0.3187, 0.064], ["S", 0.5994, 0.9837, 0.0012], ["S", 0.5974, 0.9854, 0.1268], ["O", 0.406, 0.6874, 0.7168], ["O", 0.8674, 0.6935, 0.6123], ["Tb", 0.7706, 0.3247, 0.7647], ["O", 0.574, 0.8918, 0.2737], ["N", 0.2026, 0.2399, 0.3418], ["O", 0.7647, 0.8253, 0.3783], ["N", 0.0997, 0.7928, 0.7612], ["Si", 0.3988, 0.572, 0.7605], ["Si", 0.9512, 0.6304, 0.7734], ["O", 0.5238, 0.9015, 0.8289], ["Tb", 0.5329, 0.3525, 0.5203], ["O", 0.0903, 0.9948, 0.4344], ["O", 0.1351, 0.2212, 0.567], ["N", 0.3004, 0.7292, 0.5564], ["Tb", 0.4055, 0.4558, 0.6401], ["O", 0.1064, 0.7047, 0.8807], ["Tb", 0.7904, 0.8529, 0.6325], ["Tb", 0.6584, 0.5568, 0.7792], ["O", 0.5439, 0.3697, 0.6128], ["N", 0.1281, 0.102, 0.7496], ["O", 0.8778, 0.367, 0.4358], ["Tb", 0.1249, 0.607, 0.5054], ["O", 0.6465, 0.0791, 0.3567], ["O", 0.5279, 0.3672, 0.4284], ["Tb", 0.4445, 0.8185, 0.6333], ["O", 0.1051, 0.8238, 0.5237], ["O", 0.0139, 0.5289, 0.6303], ["O", 0.7745, 0.8063, 0.7258], ["Tb", 0.1114, 0.8243, 0.4021], ["Si", 0.9158, 0.5108, 0.3988], ["Tb", 0.8052, 0.2749, 0.5187], ["Tb", 0.0789, 0.206, 0.2547], ["O", 0.0771, 0.6736, 0.2375], ["Tb", 0.6353, 0.8883, 0.7522], ["Si", 0.2553, 0.6321, 0.4004], ["Tb", 0.7538, 0.9039, 0.4662], ["N", 0.5931, 0.343, 0.8122], ["O", 0.0125, 0.2673, 0.8478], ["O", 0.6524, 0.2335, 0.6833], ["Tb", 0.1055, 0.0358, 0.5216], ["Tb", 0.1116, 0.504, 0.8593], ["Tb", 0.6896, 0.7859, 0.2929], ["Tb", 0.6336, 0.2429, 0.4003], ["O", 0.3668, 0.6606, 0.3518], ["O", 0.7949, 0.2153, 0.6036], ["O", 0.747, 0.1951, 0.843], ["Tb", 0.0224, 0.2883, 0.6225], ["Tb", 0.6836, 0.4645, 0.27], ["N", 0.6638, 0.9758, 0.6683], ["Tb", 0.4347, 0.1455, 0.6516], ["N", 0.361, 0.0788, 0.8585], ["O", 0.5996, 0.1859, 0.4865], ["Tb", 0.0595, 0.2588, 0.7576], ["O", 0.8736, 0.9057, 0.5408], ["N", 0.9977, 0.5076, 0.7886], ["O", 0.8773, 0.0037, 0.2765], ["Tb", 0.3059, 0.1995, 0.4185], ["Tb", 0.3632, 0.1907, 0.7847], ["O", 0.5717, 0.8996, 0.4967], ["O", 0.0634, 0.3853, 0.5331], ["O", 0.2381, 0.4816, 0.7844], ["O", 0.5842, 0.5668, 0.3239], ["O", 0.3394, 0.1388, 0.5059], ["Tb", 0.691, 0.5917, 0.4018], ["Tb", 0.3026, 0.1069, 0.2928], ["O", 0.3965, 0.0836, 0.3737], ["Si", 0.1919, 0.3467, 0.5219], ["O", 0.2854, 0.2264, 0.6625], ["Tb", 0.9481, 0.8988, 0.7809], ["N", 0.183, 0.4424, 0.2489], ["Si", 0.4957, 0.7532, 0.8558], ["O", 0.9569, 0.2602, 0.3191], ["Tb", 0.4089, 0.9625, 0.5124], ["Tb", 0.013, 0.8397, 0.2439], ["O", 0.7749, 0.4483, 0.5405], ["Tb", 0.7461, 0.1202, 0.281], ["O", 0.1951, 0.4167, 0.6749], ["Si", 0.1365, 0.0876, 0.6807], ["O", 0.2975, 0.7948, 0.4221], ["N", 0.9182, 0.6377, 0.4383], ["Tb", 0.0541, 0.3198, 0.4052], ["O", 0.6195, 0.795, 0.902], ["N", 0.7871, 0.4549, 0.3512], ["Tb", 0.3589, 0.4578, 0.3072], ["Tb", 0.2979, 0.872, 0.8285], ["O", 0.8308, 0.0493, 0.9065], ["Tb", 0.9975, 0.4688, 0.2859], ["O", 0.2451, 0.7786, 0.6768], ["Tb", 0.5739, 0.2151, 0.8813], ["N", 0.1595, 0.9524, 0.6606], ["O", 0.1728, 0.2594, 0.4673], ["N", 0.2498, 0.5374, 0.4544], ["N", 0.8197, 0.5393, 0.7262], ["Si", 0.7434, 0.1527, 0.6664], ["Si", 0.2191, 0.8939, 0.7132], ["Tb", 0.4585, 0.6642, 0.5175], ["O", 0.5469, 0.6919, 0.6081], ["O", 0.7869, 0.3292, 0.2493], ["O", 0.9014, 0.1111, 0.431], ["Tb", 0.1317, 0.5607, 0.7077], ["N", 0.3714, 0.0206, 0.7394], ["O", 0.4476, 0.0086, 0.5956], ["O", 0.8435, 0.0326, 0.8002], ["O", 0.9936, 0.0724, 0.6532], ["Tb", 0.1028, 0.7613, 0.6087], ["N", 0.3316, 0.6768, 0.8804], ["O", 0.3801, 0.9655, 0.2651], ["O", 0.8731, 0.6836, 0.8189], ["N", 0.6517, 0.6552, 0.4831], ["Tb", 0.7835, 0.4667, 0.6377], ["Tb", 0.8469, 0.6828, 0.521], ["Si", 0.8534, 0.1339, 0.8509], ["O", 0.3556, 0.4378, 0.5435], ["O", 0.1543, 0.0696, 0.2277], ["O", 0.4512, 0.471, 0.7315], ["N", 0.445, 0.3349, 0.2577], ["Tb", 0.9735, 0.0159, 0.3623], ["N", 0.0835, 0.56, 0.3735], ["N", 0.8904, 0.2489, 0.7056], ["N", 0.5242, 0.6632, 0.8073], ["Tb", 0.4437, 0.9028, 0.341], ["N", 0.0842, 0.9042, 0.325], ["O", 0.789, 0.6878, 0.2446], ["H", 0.4128, 0.2963, 0.2197], ["H", 0.1746, 0.7153, 0.2289], ["H", 0.2316, 0.5215, 0.2216], ["H", 0.4401, 0.9405, 0.2439], ["H", 0.0192, 0.7044, 0.8753], ["H", 0.7489, 0.9535, 0.9077], ["H", 0.6379, 0.7212, 0.9123], ["H", 0.323, 0.7177, 0.9159]]}, "definitions": "The barrier for holes is the channel's valence edge less the insulator's, and that for electrons is the insulator's conduction edge less the channel's. By our own rule, the glass's valence edge passes over one filled level for every 20 anions, which in oxides usually puts it 0.2 to 0.7 eV under the highest, and with nitrogen can put it further. Its conduction edge passes over up to as many empty levels that are spread over fewer than ten atoms.", "notes_on_the_results": {"why_null": "Most of this design's stacks have no gap, so charge can cross their interfaces and pin the line-up. The mean barriers are left null, as are those of each stack with no gap."}, "run_times": ["r²SCAN and HSE06 on the channel in our DFT code, 2 runs (3 to 12 atoms): 8 to 30 s each on 16 vCPUs (AMD EPYC, Intel Xeon).", "melt, quench and vibrations of the glass with PET-MAD, 6 runs (103 atoms): 1,959 to 2,384 s each on 4 vCPUs (AMD EPYC).", "r²SCAN relaxation of the glass in our DFT code, 6 runs (103 atoms): 159 to 910 s each on 16 vCPUs (AMD EPYC, Intel Xeon).", "levels of the glass in our DFT code, once with HSE06 and twice with dielectric-dependent PBE0, 6 runs (103 atoms): 219 to 368 s each on 16 vCPUs (AMD EPYC).", "melt and quench of the film with PET-MAD, 16 runs (131 atoms): 889 to 2,569 s each on 4 vCPUs (AMD EPYC, Intel Xeon).", "relaxation of the sheet on the film with PET-MAD and D3, 16 runs (167 atoms): 389 to 765 s each on 4 vCPUs (AMD EPYC).", "r²SCAN+rVV10 relaxation of the stack in our DFT code, 16 runs (167 atoms): 89 to 169 s each on 16 vCPUs (AMD EPYC, Intel Xeon)."]}